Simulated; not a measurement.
{"film": "Ir", "face": "Ir(100)", "precursor": "Ir(acac)3", "co_reactants": ["B2H6"], "abbreviations": {"Hacac": "acetylacetone (enol), C5H8O2", "acac": "acetylacetonate, C5H7O2"}, "about": "A calculated cycle of thermal atomic layer deposition (ALD), in growth on one face of the film itself, so it says nothing of nucleation on another material. Its values are calculated, and use a measurement only where they say so. The precursor and the process may never have been tried, and volatility wasn't calculated. * marks an adsorbed species, (g) a gas and (s) a solid. Formulas show which atoms are joined, and no multiple bonds.", "caveat": "In rev-vdW-DF2's tests of this slab with Cl, CO and an adatom, a finer k-mesh than the energies' moved an energy of adsorption by up to 0.009 eV (0.5%), a wider cell (where the site was the same) by 0.02 eV (0.9%), and more held layers by 0.06 eV (3.3%), where the percentages are of those energies' mean size. This face is as it was cut. A real clean Ir(100) takes on a denser, nearly hexagonal top layer, which many adsorbates undo, and which wasn't calculated.", "series": ["Thermal ALD on Ir(100) with B2H6, in which the metal's precursor changes", "Thermal ALD on Ir(100) from Ir(acac)3, in which the co-reactant changes", "Thermal ALD from Ir(acac)3 and B2H6, in which the film or its face changes"], "conditions": "Ir(acac)3 at 10 Pa for 2 s, then B2H6 at 100 Pa for 10 s, each followed by 5 s in vacuum. Single BH3 units are in equilibrium with larger molecules, which are taken to land as such units with no barrier.", "method": {"slab": "The slab was cut from the crystal at rev-vdW-DF2's lattice (a = 3.859 Å), and is 7.7 Å thick, with its lowest 60% of atoms held. In rev-vdW-DF2 its surface energy is 22% above that of the lowest face that was tried, (111).", "dft": "Plane-wave PAW DFT in our DFT code. Each adsorbed fragment and each step was calculated alone on a slab about 11 to 14 Å wide. Learned potentials proposed poses and paths, and rev-vdW-DF2 gave the structures and the adsorbates' harmonic vibrations. r²SCAN+rVV10, optB88-vdW and RPBE are single points on those. optB88-vdW is close kin to rev-vdW-DF2, so their agreement shows little. RPBE has no dispersion, and can leave a molecule unbound on those structures, which acts as a false barrier to its landing, so its kinetics means little for bulky precursors.", "network": "The steps were listed by rule: the loss of each ligand, the scissions of small fragments, chosen transfers of H and of ligands, and the ways to volatile products. A step outside that list may be faster. A metal complex or silane that any of our cycles doses is taken only in the pose in which it lands, even where a step makes it on the face. Some have a form that is lower by 0.2 to about 2 eV, so such a step can be far too slow. A larger ligand breaks down only by the one or two routes that a rough search with the learned potential PET-MAD found easiest, and takes H in one order. That choice matters: for one Ru precursor, adding other cycles' carbon fragments cut the growth 7 to 600 times, and the precursor's own deposition thousands of times.", "rates": "Harmonic transition-state theory, on the adsorbates' own modes less a saddle's lowest, with those under 50 cm⁻¹ raised to that, and ideal gases with their full entropy. There's no tunnelling, and equivalent paths count once. Diffusion and a molecule's landing in its adsorbed state are assumed to have no barrier. An atom joins or leaves a solid, with no barrier, as a bare adatom. On a flat face a lone one usually lies well above the solid, so the last ligand may leave more easily at a real step or island. A metal atom can also do so with one of the face's O, as at a kink, and in a further run with one halogen. Either can give etching, which may or may not be real. Where DFT's layers of a compound film's own elements, or of Al or Zn, gather into islands, atoms also pass straight between those and the solids, which can speed etching as well as growth, though a step's values are a lone adatom's. Other atoms first have to leave theirs.", "simulation": "Our own mean-field rate equations, with 15 sites a nm² and nothing fitted to measurements, ran from the clean face for up to 100 cycles. Residues can go on building up for thousands, so even a growth that isn't marked as still changing may later fall, or stop. By-products never return, one with a metal, Si or B but no C or H leaves no faster than its vapour pressure in that functional allows (where it isn't also a reactant, and the calculated solids and 100 Pa of O2 can make it up; RPBE's is often many powers of ten above the others', and can give false etching), and the face keeps its structure. In a cycle, residues stay on top and block the face, and a solid that their chemical potentials favour is only noted. The precursor was also run by itself, on the steps that all its cycles on this face share, and once more with its metal's carbides, nitrides, oxides and phosphides free to grow and one atomic layer of the film within reach. Any carbon of its own can also become graphite, with no barrier, in a third such run, and in no other. In those three its own O, and its N except on a nitride, are crowded as its other fragments are. No other solid has a surface of its own, so the model can miss the growth of an oxide that ends a real window. The cycles ended sooner only where they repeated exactly, or were very slow to integrate. Any others are marked as still changing if their deposit varied by over 5% plus 0.005 atoms a nm² in the last 30, unless they swing. A swing's mean can depend on the time steps. Si or B that nothing takes up stays adsorbed, so its dose limits itself by assumption. Bare foreign adatoms that are under 1e-20 a site name no solid, unless the face also holds islands of them, or bare carbon chains.", "crowding": "A fragment's binding weakens as in DFT's layers of it, or of one with the same two or more atoms other than H, and steeply beyond the densest, which a small cell can make too sharp for a large ligand. Any other, and NH3, is raised by the layer's spreading pressure times its van der Waals footprint, and if it's volatile by at most its binding. Any attraction in DFT's layers is left out, unless single atoms gather into islands. A gas with a calculated vapour pressure counts as volatile above 1e-4 Pa, a sharp switch that can itself start or stop the growth. Only this cycle's own layers lend their curves, so another cycle on this face may crowd the same fragment differently. A molecule that may lie on top of the layer takes almost no room, so one that evaporates slowly can pile up past a layer. A metal complex's saddle is raised as its reactants are, and any other by the mean of its two sides. There are no hydrogen bonds between unlike species, so NH3 and H2O are hindered too much. In 5678 of our rev-vdW-DF2 calculations of a fragment or a saddle in a layer of another, made after this rule was chosen, the mean rise was 0.52 eV, and 0.80 eV by this rule, whose mean error was 0.50 eV (77% of the rises' mean size). 40% of those layers were of O, CO, Cl or F, and 75% on pure metals. A full layer can jam, since a step's products need their whole size in it, which can give a false lack of growth. Growth can be very sensitive to those sizes: making one residue 7% smaller cut one cycle's a hundredfold, and giving fragments that differ only in H their own sizes, in place of one, moved some onsets by over 200 K, in several functionals alike. The model also assumes that H crowds only H, that bare metal atoms crowd only each other, that a co-reactant's own O, N, halogen, Si, B, Al or Zn species crowd only each other (but for O beside a halide or oxide precursor), and that all the rest crowd each other. In DFT's layers those groups do crowd each other. The assumption stands in for a real layer's defects and for reactions on top of it, so the groups' amounts can add up to more than a real face holds. One further run has a single group. Where a layer was calculated in two cells, and its lone fragment binds more strongly in the wider one than in the narrower, that gain is left out, as is any smaller repulsion. B with one or two H or halogens and no layer of its own is assumed to be crowded as B is, since by its footprint a full layer of B could never leave."}, "checks_against_measurements": ["This model missed our pass mark against published processes (70% of each outcome right, and temperatures within 50 K, better than guessing their median and 75% in order). So did an earlier version, whose cases guided its changes. It ran at its own doses, on flat faces, and is fitted to no case, but wasn't built blind to any. Growth counted, self-limited or not, at any temperature that the paper tried, unless one foreign solid stayed favoured. The figures are rev-vdW-DF2's. Its new cases are too few for a pass. Of 6 processes that grew the metal, it grew it in 3, but all of those are just old cases with one more dose. In 6 that grew an oxide or a nitride, it grew no metal, but nothing else either. For 7 precursors, its temperatures of decomposition were a mean 219 K from the published ones (42% of the absolute temperature; +162 K with its sign), or 120 K (23%; +40 K) if their carbon can become graphite, against 85 K for guessing their median. Many of the published ones are only upper bounds, and one is disputed. On the old cases, which are no test of the changes, it grew the metal in 19 of the 24 that did (RPBE in 4, and rev-vdW-DF2 in 2 if every adsorbate crowds every other), and wrongly in 3 of the 11 that didn't. It was off by 78 K (16%; +58 K) in 18 lowest reported temperatures of growth, against 47 K for guessing, and by 267 K (50%; +255 K) in 8 of decomposition, or 126 K (24%; +37 K) with graphite, against 86 K. Temperatures outside 50 to 650 °C count as those ends, and without graphite 9 of the 15 precursors didn't decompose below 650 °C. Most of the processes that grew the metal burn the ligands of Ru, Rh or Ir, and none confirms the model's growth from a chloride, or of a silicide or an aluminide.", "The model also missed our pass mark on published processes for Co, Cu, Ni, Pt, W and four nitrides, with no silicide or aluminide among them. They were listed beforehand, but the model was then changed after runs on closely related cycles, and a few weren't calculated. In rev-vdW-DF2 it grew the metal in 13 of 15 that did (7 if every adsorbate crowds every other, and 4 in RPBE), though two of those were only a Cu precursor's own decomposition. The count stayed at 13 until more of nitrogen's steps were added, which made it 14, but that came after these results had been seen, so the gain is no test. It grew the metal in just 2 of 12 more that had been set aside as poorer tests. It grew a conducting nitride in 2 of 10 that did, and only from 450 °C. Of 28 that gave an oxide, another nitride or nothing, it wrongly grew the conductor in 11 (4 with that crowding), and nothing in 14. With O₂ or O₃ as the only co-reactant, all 12 processes of Co, Cu, Ni and W really gave oxides, but it gave the metal in 7. It was off by a mean 122 K (23% of the absolute temperature; +89 K with its sign) in 11 lowest reported temperatures of growth, most of all on the nitrides, against 79 K for guessing their median. In 11 temperatures of decomposition, many only bounds and none on Cu or Ni, it was off by 264 K (51%; +264 K), or 135 K (26%; +84 K) with graphite, against 66 K. Those figures count as 650 °C the 2 that didn't grow below that, and the 7 that didn't decompose (1 with graphite).", "Against the tabulated enthalpies of 26 whole reactions of 12 precursors (halides, carbonyls and RuO₄), for each molecule of precursor, the mean absolute error was 1.57 eV (47% of the mean size) in rev-vdW-DF2, 1.59 (47%) in r²SCAN+rVV10, 1.94 (57%) in optB88-vdW and 1.76 (52%) in RPBE. Every one was too far uphill in every method, so the methods' spread doesn't show this error. VASP repeated three of them in all but RPBE, and was a further 0.05 to 0.36 eV uphill (2% to 13% of the error). In rev-vdW-DF2, 93 differences between them of over 0.3 eV (5.1 on average) were 15% off, and 95% had the right sign. So rev-vdW-DF2 missed our pass mark (0.5 eV and 15%). For 3 that burn two precursors' ligands, the mean absolute error was 5.53 eV (8.9% of the mean size) in rev-vdW-DF2, 4.46 (7.1%) in r²SCAN+rVV10, 5.67 (9.1%) in optB88-vdW and 4.88 (7.8%) in RPBE. So rev-vdW-DF2 missed our pass mark (the same).", "Against 15 barriers of small molecules on Ru, Rh, Ir and NiAl, derived from measurements (three are those of functionals that match molecular beams, one of them RPBE), the mean absolute error was 0.41 eV (46% of the mean size) in rev-vdW-DF2, 0.50 (55%) in r²SCAN+rVV10, 0.35 (39%) in optB88-vdW and 0.16 (18%) in RPBE. On average rev-vdW-DF2 put the 7 from the gas 0.56 eV (77%) too low, the 5 splittings on the surface 0.29 eV (31%) too low and the 3 recombinations 0.28 eV (22%) too high. In rev-vdW-DF2, 29 differences between them of over 0.2 eV (0.87 on average) were 58% off, and 86% had the right sign. So rev-vdW-DF2 missed our pass mark (0.2 eV and 25%, with differences under 50% off and 85% right in sign). RPBE met it. Trends between faces are barely tested. No measured case had a halogen, a precursor or a large ligand, or was on Mo or a silicide.", "Against 9 binding energies of H, O and small molecules on Ru, Rh and Ir, derived from measurements, the mean absolute error was 0.33 eV (29% of the mean size) in rev-vdW-DF2, 0.49 (43%) in r²SCAN+rVV10, 0.33 (29%) in optB88-vdW and 0.29 (25%) in RPBE. In rev-vdW-DF2, all of them were too strong. RPBE's error is mostly that of NH₃ and two alkanes, which it binds too weakly or not at all. In rev-vdW-DF2, 7 differences between them of over 0.2 eV (0.61 on average) were 25% off, and 100% had the right sign. So rev-vdW-DF2 missed our pass mark (0.2 eV and 25%, with differences under 50% off and 85% right in sign). Trends between faces are barely tested. No measured case had a halogen, a precursor or a large ligand, or was on Mo or a compound."], "this_network": {"fragments": 72, "steps": {"with a saddle": 91, "with no saddle on their lowest proposed path": 4, "with an estimated top": 2, "dropped, since a fragment of theirs falls apart by itself": 3, "left out for want of a value": 1}, "layers": 13, "left_out": ["C2H5* → CH3* + CH2*"]}, "how_steps_are_given": "Each functional's list is the reaction energy and the barrier (electronic, in eV), and log10 of the rate constant per second at 200, 300 and 400 °C. All are for the bare face, and count from reactants that lie apart, so crowding changes them. A rate is the constant times each reactant's coverage, and a landing's is for one site at its dose's pressure. The bonds and the prefactor are rev-vdW-DF2's, and the prefactor goes with the electronic barrier at 300 °C. The lists of fastest steps rank only scissions, chosen transfers and desorption, and not additions or most other reverse steps, which may be faster.", "cycle": {"simulation": "rev-vdW-DF2's at 400 °C", "outcome": "no growth of Ir, with solid B favoured", "route": "A closed route for one unit of film, which doesn't run at any useful rate. It's pieced together from the commonest steps in any of that simulation's cycles, with a preference for taking up a co-reactant and for ordinary by-products.", "net": {"reaction": "Ir(acac)3(g) + 3/4 B2H6(g) → Ir(s) + 3/2 BH2OC(CH3)(CHC(CH3)(O))(g) + 3 C2H4(g) + 3/2 CO2(g)", "electronic energy, and free energy at 200, 300 and 400 °C with each gas at 1 bar, in eV": {"rev-vdW-DF2": [-0.38, -3.89, -4.56, -5.23], "r²SCAN+rVV10": [0.01, -3.5, -4.17, -4.84], "optB88-vdW": [-0.27, -3.77, -4.45, -5.12], "RPBE": [-1.49, -5.0, -5.68, -6.35]}, "agreement": "The functionals agree on the sign at 300 °C, where they differ by up to 1.51 eV, or 32% of its mean size.", "by_other_methods": {"about": "Enthalpy at 298 K, partly from measurement. The gases and the solid's free atoms are in each method, in Gaussians, with rev-vdW-DF2's vibrations. The atoms condense by their elements' measured enthalpies of sublimation (CRC Handbook, 2000), and a compound forms from its elements in rev-vdW-DF2. It has no spin–orbit coupling, whose lowering of a heavy atom would put deposition further downhill. No rate or simulation uses it. Against the tabulated enthalpies of 12 reductions of gaseous halides and oxides by H₂, the mean absolute error was 0.46 eV (20% of the mean size) in ωB97M-V, 0.55 (23%) in ωB97M(2) and 0.35 (15%) in CCSD(T). So ωB97M-V missed our pass mark (0.5 eV and 15%). On the 26 reactions by which the slabs' methods were checked, the mean absolute error was 0.72 eV (21% of the mean size) in ωB97M-V, 0.85 (25%) in ωB97M(2) and 0.32 (9.4%) in CCSD(T). On the 3 that burn ligands, the mean absolute error was 1.68 eV (2.7% of the mean size) in ωB97M-V, 1.68 (2.7%) in ωB97M(2) and 0.32 (2.1%) in CCSD(T) (on the 1 that gave a value). No scored case had Rh or Ir.", "enthalpy_at_25_°C_eV": {"ωB97M-V": -0.68, "ωB97M(2)": -0.08}}}, "doses": [{"dose": "Ir(acac)3", "sum": "Ir(acac)3(g) + 3/2 B* → Ir(s) + 3/2 BH2OC(CH3)(CHC(CH3)(O))(g) + 15/8 C2H4(g) + 3/2 CO2(g) + 9/4 C*", "steps": [{"step": "Ir(acac)3(g) → Ir(acac)3*", "rev-vdW-DF2": [-3.12, 0.0, 3.6, 3.5, 3.5], "r²SCAN+rVV10": [-3.92, 0.0, 3.6, 3.5, 3.5], "optB88-vdW": [-3.13, 0.0, 3.6, 3.5, 3.5], "RPBE": [0.43, 0.43, -10.4, -9.6, -9.0]}, {"step": "Ir(acac)3* → Ir(CH3C(O)CHC(CH2)O)(acac)2* + H*", "rev-vdW-DF2": [-2.02, 0.67, 7.1, 8.1, 8.8], "r²SCAN+rVV10": [-2.46, 0.62, 7.6, 8.5, 9.2], "optB88-vdW": [-1.78, 0.75, 6.2, 7.4, 8.2], "RPBE": [-0.5, 0.72, 6.5, 7.7, 8.5], "bonds_at_the_saddle": "C–H 1.31 Å", "log10_prefactor": 14.0}, {"step": "Ir(CH3C(O)CHC(CH2)O)(acac)2* → Ir(acac)2* + CH3C(O)CHC(CH2)O*", "rev-vdW-DF2": [-0.87, 1.13, 4.4, 6.4, 7.7], "r²SCAN+rVV10": [-0.88, 1.3, 2.6, 4.9, 6.4], "optB88-vdW": [-0.75, 1.12, 4.5, 6.4, 7.7], "RPBE": [-1.02, 0.52, 10.9, 11.7, 12.2], "bonds_at_the_saddle": "Ir–O 2.79 Å", "log10_prefactor": 16.3}, {"step": "Ir(acac)2* → Ir(acac)* + acac*", "rev-vdW-DF2": [-0.37, 0.77, 4.5, 6.0, 7.0], "r²SCAN+rVV10": [-0.44, 0.76, 4.7, 6.1, 7.1], "optB88-vdW": [-0.29, 0.76, 4.7, 6.1, 7.1], "RPBE": [-0.34, 0.78, 4.5, 6.0, 7.0], "bonds_at_the_saddle": "Ir–O 2.44 Å", "log10_prefactor": 12.8}, {"step": "Ir(acac)* → Ir* + acac*", "note": "Its lowest proposed path had no saddle. Any further barrier is the height of a pose on that path over the lowest one.", "rev-vdW-DF2": [0.09, 0.81, 5.3, 6.9, 8.1], "r²SCAN+rVV10": [0.13, 0.9, 4.4, 6.2, 7.4], "optB88-vdW": [0.08, 0.72, 6.2, 7.7, 8.7], "RPBE": [0.0, 0.65, 7.0, 8.3, 9.3], "log10_prefactor": 14.1}, {"step": "CH3C(O)CHC(CH2)O* → CH2C(O)CHC(CH2)O* + H*", "times": "3/4", "rev-vdW-DF2": [-0.48, 0.58, 8.0, 8.9, 9.6], "r²SCAN+rVV10": [-0.62, 0.52, 8.6, 9.4, 10.0], "optB88-vdW": [-0.43, 0.65, 7.3, 8.4, 9.1], "RPBE": [-0.36, 0.66, 7.2, 8.2, 9.0], "bonds_at_the_saddle": "C–H 1.30 Å", "log10_prefactor": 14.1}, {"step": "CH2C(O)CHC(CH2)O* → CH2C(O)CHC(CH)O* + H*", "times": "3/4", "rev-vdW-DF2": [-0.07, 0.61, 7.9, 8.8, 9.5], "r²SCAN+rVV10": [-0.11, 0.63, 7.7, 8.7, 9.4], "optB88-vdW": [0.02, 0.7, 6.9, 8.0, 8.8], "RPBE": [-0.08, 0.6, 8.0, 8.9, 9.5], "bonds_at_the_saddle": "C–H 1.48 Å", "log10_prefactor": 14.2}, {"step": "CH2C(O)CHC(CH)O* → CHC(O)CHC(CH)O* + H*", "times": "3/4", "rev-vdW-DF2": [-0.12, 0.56, 8.4, 9.2, 9.8], "r²SCAN+rVV10": [-0.15, 0.59, 8.1, 9.0, 9.6], "optB88-vdW": [-0.04, 0.66, 7.4, 8.4, 9.1], "RPBE": [-0.14, 0.55, 8.6, 9.4, 9.9], "bonds_at_the_saddle": "C–H 1.48 Å", "log10_prefactor": 14.2}, {"step": "CHC(O)CHC(CH)O* → CHC(O)CC(CH)O* + H*", "times": "3/4", "note": "Its lowest proposed path had no saddle. Any further barrier is the height of a pose on that path over the lowest one.", "rev-vdW-DF2": [-0.39, 9.4, 10.3, 10.9], "r²SCAN+rVV10": [-0.35, 0.65, 8.4, 9.5, 10.3], "optB88-vdW": [-0.41, 0.55, 9.5, 10.4, 11.0], "RPBE": [-0.75, 0.19, 13.0, 13.1, 13.1], "log10_prefactor": 15.2}, {"step": "CHC(O)CC(CH)O* → CHC(O)CCO* + CH*", "times": "3/4", "rev-vdW-DF2": [-0.16, 0.84, 5.0, 6.5, 7.6], "r²SCAN+rVV10": [-0.24, 0.83, 5.1, 6.6, 7.6], "optB88-vdW": [-0.07, 0.82, 5.2, 6.7, 7.7], "RPBE": [-0.16, 0.84, 4.9, 6.5, 7.5], "bonds_at_the_saddle": "C–C 2.19 Å", "log10_prefactor": 13.9}, {"step": "CHC(O)CCO* → CHC(C)O* + CO*", "times": "3/4", "rev-vdW-DF2": [-0.79, 0.41, 9.1, 9.9, 10.4], "r²SCAN+rVV10": [-0.94, 0.37, 9.5, 10.2, 10.7], "optB88-vdW": [-0.84, 0.41, 9.2, 9.9, 10.4], "RPBE": [-0.95, 0.41, 9.1, 9.8, 10.4], "bonds_at_the_saddle": "C–C 1.88 Å", "log10_prefactor": 13.5}, {"step": "CHC(C)O* → CCO* + CH*", "times": "3/4", "rev-vdW-DF2": [-1.02, 0.78, 5.9, 7.3, 8.3], "r²SCAN+rVV10": [-1.13, 0.82, 5.5, 7.0, 8.0], "optB88-vdW": [-0.9, 0.75, 6.2, 7.6, 8.5], "RPBE": [-0.99, 0.79, 5.8, 7.2, 8.2], "bonds_at_the_saddle": "C–C 2.17 Å", "log10_prefactor": 14.2}, {"step": "CCO* → CO* + C*", "times": "3/4", "rev-vdW-DF2": [-0.96, 0.61, 6.7, 7.8, 8.5], "r²SCAN+rVV10": [-1.12, 0.61, 6.7, 7.8, 8.5], "optB88-vdW": [-0.95, 0.65, 6.3, 7.4, 8.2], "RPBE": [-1.0, 0.6, 6.8, 7.8, 8.5], "bonds_at_the_saddle": "C–C 1.79 Å", "log10_prefactor": 13.1}, {"step": "Ir* → Ir(s)", "reaction_energy_eV": {"rev-vdW-DF2": -0.85, "r²SCAN+rVV10": -0.91, "optB88-vdW": -0.74, "RPBE": -0.7}}, {"step": "acac* → CH3C(CH)O* + CH3CO*", "times": "3/4", "rev-vdW-DF2": [-0.74, 0.41, 9.0, 9.8, 10.3], "r²SCAN+rVV10": [-0.91, 0.4, 9.1, 9.8, 10.4], "optB88-vdW": [-0.71, 0.41, 9.0, 9.7, 10.3], "RPBE": [-0.7, 0.35, 9.7, 10.3, 10.8], "bonds_at_the_saddle": "C–C 1.95 Å", "log10_prefactor": 13.4}, {"step": "CH3C(CH)O* → CH3CCH* + O*", "times": "3/4", "rev-vdW-DF2": [-0.37, 0.93, 3.8, 5.5, 6.6], "r²SCAN+rVV10": [-0.31, 1.01, 2.9, 4.7, 6.0], "optB88-vdW": [-0.35, 0.95, 3.6, 5.3, 6.4], "RPBE": [-0.37, 0.98, 3.3, 5.0, 6.2], "bonds_at_the_saddle": "C–O 1.92 Å", "log10_prefactor": 13.6}, {"step": "CH3CCH* → CH2CCH* + H*", "times": "3/4", "rev-vdW-DF2": [-0.16, 0.63, 7.1, 8.1, 8.8], "r²SCAN+rVV10": [-0.28, 7.8, 8.7, 9.3], "optB88-vdW": [-0.09, 0.72, 6.2, 7.4, 8.2], "RPBE": [0.02, 0.78, 5.5, 6.8, 7.7], "bonds_at_the_saddle": "C–H 1.45 Å", "log10_prefactor": 13.7}, {"step": "CH2CCH* → CHCCH* + H*", "times": "3/4", "rev-vdW-DF2": [0.34, 1.22, 1.9, 3.9, 5.3], "r²SCAN+rVV10": [0.24, 1.21, 2.0, 4.0, 5.4], "optB88-vdW": [0.42, 1.32, 0.8, 3.0, 4.5], "RPBE": [0.43, 1.31, 1.0, 3.1, 4.7], "bonds_at_the_saddle": "C–H 1.34 Å", "log10_prefactor": 14.6}, {"step": "CH3CO* → CH3C* + O*", "times": "3/4", "rev-vdW-DF2": [-0.1, 0.56, 7.4, 8.4, 9.1], "r²SCAN+rVV10": [-0.14, 0.6, 7.0, 8.0, 8.8], "optB88-vdW": [-0.07, 0.53, 7.7, 8.7, 9.4], "RPBE": [-0.12, 0.56, 7.5, 8.5, 9.2], "bonds_at_the_saddle": "C–O 1.99 Å", "log10_prefactor": 13.3}, {"step": "CHCCH* → CHC* + CH*", "times": "3/4", "rev-vdW-DF2": [-0.79, 0.97, 3.1, 4.8, 6.1], "r²SCAN+rVV10": [-0.91, 1.0, 2.8, 4.5, 5.8], "optB88-vdW": [-0.72, 1.04, 2.4, 4.2, 5.5], "RPBE": [-0.77, 1.0, 2.7, 4.5, 5.8], "bonds_at_the_saddle": "C–C 1.75 Å", "log10_prefactor": 13.3}, {"step": "CH3C* → CH2C* + H*", "times": "3/4", "rev-vdW-DF2": [0.09, 0.8, 4.9, 6.2, 7.1], "r²SCAN+rVV10": [0.0, 0.78, 5.2, 6.5, 7.3], "optB88-vdW": [0.16, 0.87, 4.2, 5.6, 6.7], "RPBE": [0.24, 0.92, 3.7, 5.2, 6.2], "bonds_at_the_saddle": "C–H 1.53 Å", "log10_prefactor": 13.3}, {"step": "CH2C* → CHC* + H*", "times": "3/4", "rev-vdW-DF2": [-0.34, 0.41, 9.7, 10.2, 10.6], "r²SCAN+rVV10": [-0.43, 0.37, 10.1, 10.6, 10.9], "optB88-vdW": [-0.3, 0.44, 9.3, 9.9, 10.4], "RPBE": [-0.23, 0.5, 8.7, 9.5, 10.0], "bonds_at_the_saddle": "C–H 1.44 Å", "log10_prefactor": 13.8}, {"step": "CO* + O* → CO2*", "times": "3/2", "rev-vdW-DF2": [0.86, 0.95, 2.3, 4.0, 5.2], "r²SCAN+rVV10": [0.84, 1.04, 1.4, 3.3, 4.6], "optB88-vdW": [0.95, 1.0, 1.4, 3.2, 4.5], "RPBE": [1.14, 1.14, -0.6, 1.6, 3.1], "bonds_at_the_saddle": "C–O 1.71 Å", "log10_prefactor": 12.4}, {"step": "CO2* → CO2(g)", "times": "3/2", "rev-vdW-DF2": [0.3, 0.3, 13.0, 13.1, 13.1], "r²SCAN+rVV10": [0.59, 0.59, 10.5, 11.6, 12.3], "optB88-vdW": [0.24, 0.24, 13.0, 13.1, 13.1], "RPBE": [-0.64, 0.0, 13.0, 13.1, 13.1], "log10_prefactor": 15.7}, {"step": "CH* → C* + H*", "times": "9/4", "rev-vdW-DF2": [0.09, 1.03, 3.5, 5.2, 6.5], "r²SCAN+rVV10": [0.01, 1.06, 3.3, 5.0, 6.3], "optB88-vdW": [0.13, 1.09, 2.9, 4.8, 6.1], "RPBE": [0.14, 1.08, 3.0, 4.8, 6.1], "bonds_at_the_saddle": "C–H 1.46 Å", "log10_prefactor": 14.3}, {"step": "CH3C(O)CHC(CH2)O* + H* → acac*", "times": "1/4", "rev-vdW-DF2": [0.56, 1.08, 1.7, 3.7, 5.1], "r²SCAN+rVV10": [0.78, 1.16, 0.8, 3.0, 4.5], "optB88-vdW": [0.48, 1.09, 1.5, 3.6, 5.0], "RPBE": [0.16, 1.03, 2.1, 4.1, 5.4], "bonds_at_the_saddle": "C–H 1.34 Å", "log10_prefactor": 13.2}, {"step": "acac* + B* + 2 H* → BH2OC(CH3)(CHC(CH3)(O))*", "times": "3/2", "note": "In DFT further bonds parted beyond its top. No minimum was found for BH2*, whose pieces stand for it.", "rev-vdW-DF2": [1.4, 2.74, -16.0, -10.8, -7.2], "r²SCAN+rVV10": [1.69, 3.09, -19.7, -13.9, -9.8], "optB88-vdW": [1.23, 2.61, -14.6, -9.7, -6.2], "RPBE": [1.43, 2.62, -14.7, -9.8, -6.3], "bonds_at_the_saddle": "B–O 2.09 Å", "log10_prefactor": 13.3}, {"step": "BH2OC(CH3)(CHC(CH3)(O))* → BH2OC(CH3)(CHC(CH3)(O))(g)", "times": "3/2", "rev-vdW-DF2": [2.33, 2.33, -6.3, -1.8, 1.2], "r²SCAN+rVV10": [2.93, 2.93, -12.7, -7.2, -3.3], "optB88-vdW": [2.16, 2.16, -4.5, -0.4, 2.4], "RPBE": [0.35, 0.35, 13.0, 13.1, 13.1], "log10_prefactor": 18.6}, {"step": "2 C* → C2*", "times": "3/8", "rev-vdW-DF2": [1.23, 2.39, -12.5, -8.1, -4.9], "r²SCAN+rVV10": [1.4, 2.52, -14.0, -9.3, -5.9], "optB88-vdW": [1.07, 2.22, -10.7, -6.5, -3.6], "RPBE": [1.23, 2.37, -12.3, -7.9, -4.8], "bonds_at_the_saddle": "C–C 2.08 Å", "log10_prefactor": 12.9}, {"step": "C2* + H* → CHC*", "times": "3/8", "rev-vdW-DF2": [-0.73, 0.61, 6.5, 7.7, 8.5], "r²SCAN+rVV10": [-0.7, 0.67, 5.8, 7.1, 8.0], "optB88-vdW": [-0.73, 0.62, 6.4, 7.6, 8.4], "RPBE": [-0.8, 0.6, 6.6, 7.7, 8.5], "bonds_at_the_saddle": "C–H 1.58 Å", "log10_prefactor": 13.0}, {"step": "CHC* + H* → C2H2*", "times": "15/8", "rev-vdW-DF2": [-0.21, 0.73, 5.1, 6.5, 7.4], "r²SCAN+rVV10": [-0.11, 0.81, 4.2, 5.8, 6.8], "optB88-vdW": [-0.27, 0.73, 5.1, 6.5, 7.4], "RPBE": [-0.26, 0.72, 5.2, 6.6, 7.5], "bonds_at_the_saddle": "C–H 1.47 Å", "log10_prefactor": 12.9}, {"step": "C2H2* + H* → CH2CH*", "times": "15/8", "rev-vdW-DF2": [0.76, 1.03, 2.0, 4.0, 5.3], "r²SCAN+rVV10": [0.83, 1.05, 1.8, 3.8, 5.2], "optB88-vdW": [0.77, 1.04, 2.0, 3.9, 5.3], "RPBE": [0.74, 1.0, 2.4, 4.3, 5.6], "bonds_at_the_saddle": "C–H 1.44 Å", "log10_prefactor": 13.1}, {"step": "CH2CH* + H* → C2H4*", "times": "15/8", "rev-vdW-DF2": [0.41, 0.69, 5.0, 6.4, 7.4], "r²SCAN+rVV10": [0.75, 4.4, 5.9, 6.9], "optB88-vdW": [0.24, 0.69, 5.1, 6.5, 7.4], "RPBE": [0.2, 0.67, 5.2, 6.6, 7.5], "bonds_at_the_saddle": "C–H 1.47 Å", "log10_prefactor": 12.5}, {"step": "C2H4* → C2H4(g)", "times": "15/8", "rev-vdW-DF2": [1.68, 1.68, -0.7, 2.3, 4.4], "r²SCAN+rVV10": [1.92, 1.92, -3.2, 0.2, 2.6], "optB88-vdW": [1.63, 1.63, -0.1, 2.8, 4.8], "RPBE": [0.92, 0.92, 7.4, 9.0, 10.1], "log10_prefactor": 17.1}]}, {"dose": "B2H6", "sum": "3/4 B2H6(g) + 9/4 C* → 9/8 C2H4(g) + 3/2 B*", "steps": [{"step": "B2H6(g) → 2 B* + 6 H*", "times": "3/4", "note": "No minimum was found for BH3*, whose pieces stand for it.", "rev-vdW-DF2": [-6.72, 0.0, 5.2, 5.1, 5.1], "r²SCAN+rVV10": [-7.91, 0.0, 5.2, 5.1, 5.1], "optB88-vdW": [-6.14, 0.0, 5.2, 5.1, 5.1], "RPBE": [-5.51, 0.0, 5.2, 5.1, 5.1]}, {"step": "2 C* → C2*", "times": "9/8", "values": "as above"}, {"step": "C2* + H* → CHC*", "times": "9/8", "values": "as above"}, {"step": "CHC* + H* → C2H2*", "times": "9/8", "values": "as above"}, {"step": "C2H2* + H* → CH2CH*", "times": "9/8", "values": "as above"}, {"step": "CH2CH* + H* → C2H4*", "times": "9/8", "values": "as above"}, {"step": "C2H4* → C2H4(g)", "times": "9/8", "values": "as above"}]}]}, "competing_reactions": {"fastest_steps_of_each_reactant_and_ligand": {"Ir(acac)3*": [{"step": "Ir(acac)3* → Ir(CH3C(O)CHC(CH2)O)(acac)2* + H*", "values": "as above"}, {"step": "Ir(acac)3* → Ir(acac)2* + acac*", "note": "Its top is the highest of several saddles.", "rev-vdW-DF2": [-2.32, -4.4, -1.4, 0.7], "r²SCAN+rVV10": [-2.56, 1.71, -5.0, -1.9, 0.3], "optB88-vdW": [-2.05, 1.65, -4.3, -1.3, 0.8], "RPBE": [-1.36, 1.84, -6.3, -3.0, -0.6], "bonds_at_the_saddle": "Ir–O 2.07 Å", "log10_prefactor": 13.1}, {"step": "Ir(acac)3* → Ir(acac)3(g)", "rev-vdW-DF2": [3.12, 3.12, -10.8, -5.0, -1.0], "r²SCAN+rVV10": [3.92, 3.92, -19.4, -12.1, -7.0], "optB88-vdW": [3.13, 3.13, -11.0, -5.2, -1.1], "RPBE": [-0.43, 0.0, 13.0, 13.1, 13.1], "log10_prefactor": 22.4}], "acac*": [{"step": "acac* → CH3C(CH)O* + CH3CO*", "values": "as above"}, {"step": "acac* → CH3C(O)CHC(CH2)O* + H*", "rev-vdW-DF2": [-0.56, 0.52, 7.8, 8.6, 9.1], "r²SCAN+rVV10": [-0.78, 0.38, 9.3, 9.8, 10.2], "optB88-vdW": [-0.48, 0.62, 6.8, 7.7, 8.4], "RPBE": [-0.16, 0.88, 4.0, 5.4, 6.4], "bonds_at_the_saddle": "C–H 1.34 Å", "log10_prefactor": 13.1}]}, "the_precursor_alone": {"about": "One dose and purge of the precursor on the clean face at 400 °C, in rev-vdW-DF2's simulation.", "gases_given_off_less_taken_up_per_nm2": {"H2(g)": 5.7, "CO(g)": 2.4, "H2O(g)": 0.9, "Ir(acac)3(g)": -0.62, "CO2(g)": 0.23}, "left_on_each_nm2": {"C*": 6.7}, "one_of_its_routes": "Ir(acac)3(g) → Ir(s) + 4 CO(g) + 17/2 H2(g) + 2 H2O(g) + 11 C*", "steps": [{"step": "Ir(acac)3(g) → Ir(acac)3*", "values": "as above"}, {"step": "Ir(acac)3* → Ir(CH3C(O)CHC(CH2)O)(acac)2* + H*", "values": "as above"}, {"step": "Ir(CH3C(O)CHC(CH2)O)(acac)2* → Ir(acac)2* + CH3C(O)CHC(CH2)O*", "values": "as above"}, {"step": "Ir(acac)2* → Ir(acac)* + acac*", "values": "as above"}, {"step": "Ir(acac)* → Ir(CH3C(O)CHC(CH2)O)* + H*", "rev-vdW-DF2": [-0.5, 0.59, 7.9, 8.8, 9.4], "r²SCAN+rVV10": [-0.65, 8.1, 9.0, 9.5], "optB88-vdW": [-0.48, 0.68, 7.0, 8.0, 8.7], "RPBE": [-0.4, 0.7, 6.7, 7.8, 8.6], "bonds_at_the_saddle": "C–H 1.44 Å", "log10_prefactor": 14.0}, {"step": "Ir(CH3C(O)CHC(CH2)O)* → Ir* + CH3C(O)CHC(CH2)O*", "rev-vdW-DF2": [0.03, 0.71, 5.3, 6.6, 7.5], "r²SCAN+rVV10": [0.0, 0.73, 5.0, 6.3, 7.3], "optB88-vdW": [0.08, 0.69, 5.4, 6.7, 7.6], "RPBE": [0.24, 0.73, 5.0, 6.3, 7.3], "bonds_at_the_saddle": "Ir–O 3.24 Å", "log10_prefactor": 12.8}, {"step": "CH3C(O)CHC(CH2)O* → CH2C(O)CHC(CH2)O* + H*", "times": "2", "values": "as above"}, {"step": "CH2C(O)CHC(CH2)O* → CH2C(O)CHC(CH)O* + H*", "times": "2", "values": "as above"}, {"step": "acac* → CH3C(CH)O* + CH3CO*", "values": "as above"}, {"step": "CH2C(O)CHC(CH)O* → CHC(O)CHC(CH)O* + H*", "times": "2", "values": "as above"}, {"step": "CHC(O)CHC(CH)O* → CHC(O)CC(CH)O* + H*", "times": "2", "values": "as above"}, {"step": "CHC(O)CC(CH)O* → CHC(O)CCO* + CH*", "times": "2", "values": "as above"}, {"step": "CHC(O)CCO* → CHC(C)O* + CO*", "times": "2", "values": "as above"}, {"step": "CH3C(CH)O* → CH3CCH* + O*", "values": "as above"}, {"step": "CHC(C)O* → CCO* + CH*", "times": "2", "values": "as above"}, {"step": "CH3CCH* → CH2CCH* + H*", "values": "as above"}, {"step": "CH2CCH* → CHCCH* + H*", "values": "as above"}, {"step": "CH3CO* → CH3C* + O*", "values": "as above"}, {"step": "CHCCH* → CHC* + CH*", "values": "as above"}, {"step": "CCO* → CO* + C*", "times": "2", "values": "as above"}, {"step": "CH3C* → CH2C* + H*", "values": "as above"}, {"step": "CH2C* → CHC* + H*", "values": "as above"}, {"step": "CHC* → CH* + C*", "times": "2", "rev-vdW-DF2": [-0.58, 1.35, -0.8, 1.6, 3.3], "r²SCAN+rVV10": [-0.71, 1.35, -0.9, 1.6, 3.3], "optB88-vdW": [-0.47, 1.4, -1.4, 1.1, 2.9], "RPBE": [-0.56, 1.35, -0.8, 1.6, 3.3], "bonds_at_the_saddle": "C–C 1.95 Å", "log10_prefactor": 13.5}, {"step": "CO* → CO(g)", "times": "4", "rev-vdW-DF2": [2.24, 2.24, -7.5, -3.5, -0.7], "r²SCAN+rVV10": [2.48, 2.48, -10.0, -5.6, -2.5], "optB88-vdW": [2.2, 2.2, -7.1, -3.2, -0.4], "RPBE": [1.87, 1.87, -3.6, -0.3, 2.0], "log10_prefactor": 16.2}, {"step": "CH* → C* + H*", "times": "7", "values": "as above"}, {"step": "2 H* → H2*, with no saddle by assumption", "times": "17/2", "note": "Many starts of H2* fell apart as they relaxed on the learned potential PET-MAD, so the simulation lets it split and rejoin with no saddle, beside any path that has one. DFT didn't test that.", "reaction_energy_eV": {"rev-vdW-DF2": 1.24, "r²SCAN+rVV10": 1.51, "optB88-vdW": 1.13, "RPBE": 1.04}}, {"step": "H2* → H2(g)", "times": "17/2", "rev-vdW-DF2": [0.05, 0.05, 11.7, 11.6, 11.6], "r²SCAN+rVV10": [0.07, 0.07, 11.5, 11.5, 11.4], "optB88-vdW": [0.06, 0.06, 11.5, 11.5, 11.5], "RPBE": [-0.03, 0.0, 12.6, 12.3, 12.2], "log10_prefactor": 12.1}, {"step": "Ir* → Ir(s)", "values": "as above"}, {"step": "H* + O* → OH*", "times": "4", "rev-vdW-DF2": [-0.02, 0.82, 5.0, 6.5, 7.5], "r²SCAN+rVV10": [-0.02, 0.93, 3.8, 5.5, 6.7], "optB88-vdW": [-0.04, 0.86, 4.6, 6.1, 7.2], "RPBE": [-0.07, 0.84, 4.8, 6.2, 7.3], "bonds_at_the_saddle": "O–H 1.40 Å", "log10_prefactor": 13.6}, {"step": "2 OH* → H2O* + O*", "times": "2", "rev-vdW-DF2": [0.47, 0.47, 9.8, 10.8, 11.4], "r²SCAN+rVV10": [0.59, 0.59, 8.5, 9.7, 10.6], "optB88-vdW": [0.47, 0.47, 9.8, 10.8, 11.3], "RPBE": [0.35, 0.35, 10.9, 11.2, 11.5], "bonds_at_the_saddle": "O–H 1.22 Å, H–O 1.22 Å", "log10_prefactor": 14.9}, {"step": "H2O* → H2O(g)", "times": "2", "rev-vdW-DF2": [0.56, 0.56, 9.5, 10.3, 10.9], "r²SCAN+rVV10": [0.72, 0.72, 7.8, 9.0, 9.7], "optB88-vdW": [0.56, 0.56, 9.5, 10.3, 10.9], "RPBE": [0.14, 0.14, 13.0, 13.1, 13.1], "log10_prefactor": 15.3}]}, "by_thermodynamics": {"about": "Each reactant's most favourable overall reaction by itself or with the film, whatever its rate, among the calculated solids and this network's gases, by rev-vdW-DF2's free energy at 300 °C.", "Ir(acac)3": {"reaction": "Ir(acac)3(g) → Ir(s) + 27/4 C(s) + 3 CO2(g) + 21/4 CH4(g)", "electronic energy, and free energy at 200, 300 and 400 °C with each gas at 1 bar, in eV": {"rev-vdW-DF2": [-4.68, -9.81, -10.78, -11.72], "r²SCAN+rVV10": [-4.52, -9.65, -10.61, -11.55], "optB88-vdW": [-4.56, -9.69, -10.65, -11.59], "RPBE": [-5.51, -10.64, -11.61, -12.55]}, "agreement": "The functionals agree on the sign at 300 °C, where they differ by up to 1.00 eV, or 9% of its mean size."}, "B2H6": {"reaction": "2 Ir(s) + B2H6(g) → 2 IrB(s) + 3 H2(g)", "electronic energy, and free energy at 200, 300 and 400 °C with each gas at 1 bar, in eV": {"rev-vdW-DF2": [-0.9, -2.27, -2.48, -2.7], "r²SCAN+rVV10": [-0.87, -2.24, -2.45, -2.67], "optB88-vdW": [-0.77, -2.14, -2.35, -2.57], "RPBE": [-0.65, -2.02, -2.23, -2.45]}, "agreement": "The functionals agree on the sign at 300 °C, where they differ by up to 0.25 eV, or 11% of its mean size."}}, "decomposition_in_the_gas": {"method": "Single points in Gaussian bases in our DFT code, on PBE0-D3(BJ) structures, for the single steps that a search with the learned potential OrbMol-v2 found likeliest. Saddles have transition-state theory's rates, and bonds that break without one a ceiling, from rejoining at every collision. The rates are for 10 Pa of the vapour in 100 Pa of N2, and are forward ones alone, so less is lost where the products rejoin. Surfaces, chains and routes of several steps aren't counted, and can be far faster. Against 5 measured rates of silanes' and aluminium alkyls' eliminations at high pressure, the rates were off by a mean factor of 18.1 in ωB97M-V, 19.8 in PBE0-D3(BJ) and 86.0 in r²SCAN-D4. As free-energy barriers, in ωB97M-V, 8 differences between them of over 0.2 eV (0.68 on average) were 29% off, and 100% had the right sign. So ωB97M-V missed our pass mark (tenfold, with differences under 50% off and 85% right in sign). No transition metal's rate was checked, nor the slowing at low pressure. These rates aren't in the simulation.", "Ir(acac)3": {"fastest_at_400_°C": "Ir(acac)3 → Ir(acac)2 + acac", "log10 of a ceiling on the calculated channels' forward rate per second at 200, 300 and 400 °C": {"ωB97M-V": [-12.3, -6.2, -2.0], "PBE0-D3(BJ)": [-11.5, -5.6, -1.4], "r²SCAN-D4": [-12.6, -6.5, -2.2], "ωB97M(2)": [-14.3, -7.9, -3.4]}}, "B2H6": {"fastest_at_400_°C": "BH3 → BH + H2", "doubts": ["These are the rates of the route through single BH3 alone, and neither the vapour's rate nor a ceiling on it: at 300 °C it's mostly oligomers, which may decompose far faster by themselves.", "The splitting of B2H6 isn't counted as decomposition. In ωB97M-V, under 0.1% of the formula units in 10 Pa are single BH3 at 100 °C, and 12.3% at 400 °C. The total lacks their reactions with each other, and the oligomers' own channels."], "log10 of the calculated channels' forward rate per second at 200, 300 and 400 °C": {"ωB97M-V": [-31.9, -23.5, -17.6], "PBE0-D3(BJ)": [-34.6, -25.7, -19.4], "r²SCAN-D4": [-33.9, -25.1, -19.0], "ωB97M(2)": [-32.9, -24.3, -18.2], "CCSD(T)": [-30.6, -22.4, -16.6]}}}}, "simulated_growth": {"about": "Simulated every 25 °C. Growth is the metal's atoms a nm² in the last cycle, and counts from 0.15. It's unlimited, as in chemical vapour deposition, if it's over 30 or if a dose of the precursor by itself still deposits over a quarter as much after 200 to 1,900 s of it, on the shared steps, which lack any traps or routes that this cycle's add. That deposit may then still be changing, by tenfold or more. What one reactant deposits otherwise is named at about that share, and etching is a net loss of the metal. Such rates assume an endless supply of gas. Self-limited growth needn't be saturated, since the cycle may clear the residues that stop a reactant by itself. A window is where growth is self-limited, the metal's share of the deposit is within 9 at.% of the film's, the precursor doesn't go on depositing with its residues, and no foreign solid is named. One is named only if it's favoured at the end of every dose (in unlimited growth, of the precursor's), among the elements and the incomplete set of compounds, nearly all binary, that were calculated. The face also has to hold over one atom a nm² of each of its foreign elements, even if only in whole ligands, so a solid may be favoured within a window too. Of several, the one that gains most for each of its atoms is named, though another may be more stable. All four functionals put every checked deposition from a halide, a carbonyl or RuO4 too far uphill, by about half of its enthalpy's mean size, so a lack of growth, or etching, may be false even where they agree.", "doubt": "The precursor's carbon has no sink in the model's main runs, so any that stays shuts the face, and limits the growth by assumption. A lack of deposition by the precursor alone, or a window's upper end, is therefore no sign that it's stable. In the other limit, if its carbon can also become graphite with no barrier, which may be too easy, the precursor alone first goes on depositing at 250 °C in rev-vdW-DF2. Only bare C atoms and chains become graphite, so any other fragments can jam the face, and delay that by over 100 K. Near or below the simulated amounts of B* and C*, DFT's layers rebuild the face or react, so their saturation is unsure, and a real face may go on reacting.", "rev-vdW-DF2": {"outcomes": {"50 to 75 °C": "no growth of Ir, with solid B2O3 favoured", "100 °C": "no growth of Ir, with solid B6O favoured", "125 to 650 °C": "no growth of Ir, with solid B favoured"}, "°C": [100, 150, 200, 250, 300, 350, 400], "Ir in a cycle": [0, 0, 0, 0, 0, 0, 0], "Ir from the precursor alone, with no sink for its carbon": [0, 0, 0, 0, 0, 0, 0], "Ir from the precursor alone, if its residues can form solids, and its carbon graphite, with no barrier": [0, 0.019, 0.036, 0.3, 3.0, 23, 130], "C left in broken ligands by its first dose": [10, 10, 8.9, 7.7, 6.7, 6.7, 6.7], "at_400_°C_where_the_cycles_give_no_growth": {"left_on_each_nm2": {"B*": 24, "C*": 6.8}, "most_limiting_step": "The face is still slowly filling with C, of which the doses remove less than they bring."}}, "r²SCAN+rVV10": {"outcomes": {"50 to 125 °C": "no growth of Ir, with solid B2O3 favoured", "150 to 200 °C": "no growth of Ir, with solid B6O favoured", "225 to 650 °C": "no growth of Ir, with solid B favoured"}, "°C": [100, 150, 200, 250, 300, 350, 400], "Ir in a cycle": [0, 0, 0, 0, 0, 0, 0], "Ir from the precursor alone, with no sink for its carbon": [0, 0, 0, 0, 0, 0, 0], "Ir from the precursor alone, if its residues can form solids, and its carbon graphite, with no barrier": [0, 0.007, 0.0057, 0.055, 0.98, 8.8, 57], "C left in broken ligands by its first dose": [8.5, 9.4, 9.3, 8.4, 7.3, 6.8, 6.8], "at_400_°C_where_the_cycles_give_no_growth": {"left_on_each_nm2": {"B*": 24, "C*": 6.8}, "most_limiting_step": "The face is still slowly filling with C, of which the doses remove less than they bring."}}, "optB88-vdW": {"outcomes": {"50 to 100 °C": "no growth of Ir, with solid B2O3 favoured", "125 °C": "no growth of Ir, with solid B favoured", "150 °C": "no growth of Ir, with solid B6O favoured", "175 to 650 °C": "no growth of Ir, with solid B favoured"}, "°C": [100, 150, 200, 250, 300, 350, 400], "Ir in a cycle": [0, 0, 0, 0, 0, 0, 0], "Ir from the precursor alone, with no sink for its carbon": [0, 0, 0, 0, 0, 0, 0], "Ir from the precursor alone, if its residues can form solids, and its carbon graphite, with no barrier": [0, 0, 0.034, 0.55, 8.8, 110, 880], "C left in broken ligands by its first dose": [11, 11, 9.3, 7.7, 7.0, 6.8, 6.7], "at_400_°C_where_the_cycles_give_no_growth": {"left_on_each_nm2": {"B*": 24, "C*": 6.8}, "most_limiting_step": "The face is still slowly filling with C, of which the doses remove less than they bring."}}, "RPBE": {"outcomes": {"50 to 650 °C": "no growth of Ir, with solid B favoured"}, "°C": [100, 150, 200, 250, 300, 350, 400], "Ir in a cycle": [0, 0, 0, 0, 0, 0, 0], "Ir from the precursor alone, with no sink for its carbon": [0, 0, 0, 0, 0, 0, 0], "Ir from the precursor alone, if its residues can form solids, and its carbon graphite, with no barrier": [0, 0, 0, 0, 0, 0, 0], "C left in broken ligands by its first dose": [0, 0, 0, 0, 0, 0, 0], "at_400_°C_where_the_cycles_give_no_growth": {"left_on_each_nm2": {"B*": 24}}}, "rev-vdW-DF2, if every adsorbate crowds every other": {"50 to 75 °C": "no growth of Ir, with solid C favoured", "100 to 125 °C": "no growth of Ir, with solid B2O3 favoured", "150 to 175 °C": "no growth of Ir, with solid C favoured", "200 to 275 °C": "no growth of Ir, with solid IrB favoured", "300 to 650 °C": "no growth of Ir, with solid B favoured"}}, "one_simulated_cycle": {"about": "Cycle 100 of rev-vdW-DF2's simulation at 400 °C, on each nm². Only the largest amounts are given.", "doses": [{"dose": "Ir(acac)3", "gases_given_off_less_taken_up": {}, "left_after_its_purge": {"B*": 24, "C*": 6.8}}, {"dose": "B2H6", "gases_given_off_less_taken_up": {}, "left_after_its_purge": {"B*": 24, "C*": 6.8}}]}, "simulated_window_up_to_400_°C": {"rev-vdW-DF2": "none", "r²SCAN+rVV10": "none", "optB88-vdW": "none", "RPBE": "none", "agreement": "No functional has one.", "rev-vdW-DF2, if every adsorbate crowds every other": "none", "rev-vdW-DF2, if the steps whose tops weren't found have no barrier": "none"}}